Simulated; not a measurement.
{"guest": "Ir", "face": "Co(0001)", "about": "Ir in place of Co, from the face inwards. That bears on whether it gathers at the face of a growing film of Co, or is buried in it.", "method": "Plane-wave PAW DFT in VASP 6.6.1, with its usual datasets at 450 eV. rev-vdW-DF2 made the structures, from the proposals of the learned potential PET-MAD. RPBE, BEEF-vdW and r²SCAN+rVV10 are single points on those, with all lengths scaled to each one's own lattice. The face is an ideal one, in a small cell with no other defect, and energies are electronic unless they say otherwise. The slab is Co54, 10.0 Å thick with its lowest 18 atoms held, in a cell of 0.48 nm² by 23.5 Å. Its k-mesh is 3×3 for structures and 5×5 for energies, which are extrapolated from a Gaussian smearing of 0.2 eV, and have a dipole correction. The slab is a ferromagnet in every run, and rev-vdW-DF2's nonlocal term has its form for spin. Against rev-vdW-DF2's, lengths are +1.7% in RPBE, +1.2% in BEEF-vdW, -0.2% in r²SCAN+rVV10. The guest is counted from solid Ir, and the atom that it replaces from ferromagnetic solid Co.", "search": "One Co atom was replaced in each of 3 of its planes. At each site, PET-MAD relaxed 32 starts up to 1.5 Å off the site, and DFT the lowest one or two that stayed within 2.4 Å of it and left the other atoms on theirs. Any structure in which whole planes of the film had slid was set aside, even if lower, since these values are for the unfaulted film. The guest may be lower between the atoms, on top of the face, or where a neighbour has filled the site, none of which is sought here, and nor is any barrier.", "known_errors": ["Our check against measurements, mostly quoted ones, had only lone atoms in pure metals, with no halogen and only two on a lattice site. It added the interstitials' zero-point energies. For the deepest H's energy against the enthalpy of solution in the bulk, in 14 cases (H), rev-vdW-DF2 was off by a mean 0.11 eV (24% of their mean size), and by 21% in the changes between them, which met our mark. The first figure is 42% in RPBE, 52% in BEEF-vdW and 23% in r²SCAN+rVV10. For the face's state against the deepest, beside the enthalpy of segregation, in 15 cases (C, S, Si and H), rev-vdW-DF2 was off by a mean 0.29 eV (23% of their mean size), and by 56% in the changes between them, which missed our mark. The first figure is 25% in RPBE, 25% in BEEF-vdW and 30% in r²SCAN+rVV10. Those on a lattice site were off by 0.70 eV (50%) and 0.75 eV (79%), against measurements that we had marked beforehand as weak.", "In random samples, the differences between a case's states and tops moved by a mean 0.01 eV (1% of their mean size) and at most 0.10 eV, in 174 cases, with two more k-points each way in rev-vdW-DF2. Lone atoms' formation energies then moved by a mean 0.01 eV (1% of their mean size) and at most 0.14 eV, in 171 cases. The Bader charges' grid wasn't tested.", "Our DFT code, a second code with its own datasets, differed on the energies between states and tops by a mean 0.02 eV (1% of their mean size) and at most 0.14 eV, in 122 cases, and in r²SCAN+rVV10 by a mean 0.02 eV (1% of their mean size) and at most 0.15 eV, in 122 cases. It didn't repeat the formation energies.", "On lattice sites, a larger slab moved those differences in rev-vdW-DF2 by a mean 0.11 eV (13% of their mean size) and at most 0.53 eV, in 18 cases, and the formation energies by a mean 0.09 eV (5% of their mean size) and at most 0.59 eV, in 20 cases.", "Between the atoms, a larger slab moved those differences in rev-vdW-DF2 by a mean 0.08 eV (4% of their mean size) and at most 0.37 eV, in 9 cases, and the formation energies by a mean 0.05 eV (4% of their mean size) and at most 0.20 eV, in 9 cases.", "With three times the starts, on the same potential, 1 of 119 states and 1 of 15 tops were new or over 0.05 eV lower."], "sites": [{"site_under_the_outermost_atoms_Å": 0.0, "the_guest_lies": "in the site", "formation_energy_eV": {"rev-vdW-DF2": -0.02, "RPBE": -0.11, "BEEF-vdW": -0.07, "r²SCAN+rVV10": -0.17, "range": "0.15 eV, of values near zero", "signs": "too near zero to tell"}, "energy_over_that_at_4.0_Å_eV": {"rev-vdW-DF2": -0.22, "RPBE": -0.19, "BEEF-vdW": -0.2, "r²SCAN+rVV10": -0.19, "range": "0.03 eV, 15% of their mean size", "signs": "agree"}, "in_rev-vdW-DF2": {"move_off_the_site_Å": 0.1, "height_over_the_clean_face's_outermost_atoms_Å": 0.1, "nearest_neighbours_Å": {"Co": [2.51, 2.51, 2.51, 2.51, 2.51, 2.51, 2.51, 2.51, 2.51]}, "bader_charge_e": -0.6, "largest_move_of_a_film_atom_Å": 0.04, "change_of_the_cell's_moment_μB": -0.8, "it_and_its_neighbours_Å": "Ir 0.00 0.00 0.10; Co 1.25 0.72 -1.95; Co -1.25 0.72 -1.95; Co 0.00 -1.45 -1.95; Co 1.25 2.17 0.02; Co 2.51 0.00 0.02; Co -1.25 2.17 0.02; Co -2.51 0.00 0.02; Co 1.25 -2.17 0.02; Co -1.25 -2.17 0.02"}}, {"site_under_the_outermost_atoms_Å": 1.9, "the_guest_lies": "in the site", "formation_energy_eV": {"rev-vdW-DF2": 0.32, "RPBE": 0.19, "BEEF-vdW": 0.25, "r²SCAN+rVV10": 0.15, "range": "0.17 eV, 75% of their mean size", "signs": "agree"}, "energy_over_that_at_4.0_Å_eV": {"rev-vdW-DF2": 0.13, "RPBE": 0.12, "BEEF-vdW": 0.12, "r²SCAN+rVV10": 0.13, "range": "0.01 eV, 8% of their mean size", "signs": "agree"}, "in_rev-vdW-DF2": {"move_off_the_site_Å": 0.03, "height_over_the_clean_face's_outermost_atoms_Å": -1.91, "nearest_neighbours_Å": {"Co": [2.48, 2.48, 2.48, 2.51, 2.51, 2.51, 2.51, 2.51, 2.51, 2.53, 2.53, 2.53]}, "bader_charge_e": -0.57, "largest_move_of_a_film_atom_Å": 0.1, "change_of_the_cell's_moment_μB": -0.9, "it_and_its_neighbours_Å": "Ir 0.00 0.00 -1.91; Co 1.27 -0.73 0.09; Co -1.27 -0.73 0.09; Co 0.00 1.47 0.09; Co 1.26 -2.17 -1.91; Co -1.26 -2.17 -1.91; Co 2.51 0.00 -1.91; Co 1.25 2.17 -1.91; Co -1.25 2.17 -1.91; Co -2.51 0.00 -1.91; Co 1.26 -0.72 -3.98; Co -1.26 -0.72 -3.98; Co 0.00 1.45 -3.98"}}, {"site_under_the_outermost_atoms_Å": 4.0, "the_guest_lies": "in the site", "formation_energy_eV": {"rev-vdW-DF2": 0.2, "RPBE": 0.07, "BEEF-vdW": 0.13, "r²SCAN+rVV10": 0.02, "range": "0.18 eV, 171% of their mean size", "signs": "too near zero to tell"}, "in_rev-vdW-DF2": {"move_off_the_site_Å": 0.04, "height_over_the_clean_face's_outermost_atoms_Å": -3.93, "nearest_neighbours_Å": {"Co": [2.5, 2.5, 2.5, 2.51, 2.51, 2.51, 2.51, 2.51, 2.51, 2.52, 2.52, 2.52]}, "bader_charge_e": -0.59, "largest_move_of_a_film_atom_Å": 0.08, "change_of_the_cell's_moment_μB": -0.9, "it_and_its_neighbours_Å": "Ir 0.00 0.00 -3.93; Co 1.26 0.73 -5.96; Co 0.00 -1.45 -5.96; Co -1.26 0.73 -5.96; Co 2.51 0.00 -3.94; Co 1.25 -2.17 -3.94; Co 1.26 2.17 -3.94; Co -1.25 -2.17 -3.94; Co -1.26 2.17 -3.94; Co -2.51 0.00 -3.94; Co 1.25 0.73 -1.87; Co 0.00 -1.45 -1.87; Co -1.26 0.73 -1.87"}}], "run_times": ["rev-vdW-DF2 single points on a crystal at several volumes in VASP, 2 runs (1 to 2 atoms): 359 to 432 s each on 16 vCPUs (AMD EPYC).", "RPBE single points on a crystal at several volumes in VASP, 2 runs (1 to 2 atoms): 35 to 76 s each on 16 vCPUs (AMD EPYC).", "BEEF-vdW single points on a crystal at several volumes in VASP, 2 runs (1 to 2 atoms): 226 to 399 s each on 16 vCPUs (AMD EPYC, Intel Xeon).", "r²SCAN+rVV10 single points on a crystal at several volumes in VASP, 2 runs (1 to 2 atoms): 80 to 214 s each on 16 vCPUs (AMD EPYC).", "a search with the learned potential PET-MAD, 4 runs (54 atoms): 45 to 59 s each on 16 vCPUs (AMD EPYC).", "rev-vdW-DF2 relaxation of a slab in VASP, with the learned potential PET-MAD choosing the steps, 5 runs (54 atoms): 1,982 to 3,213 s each on 16 vCPUs (AMD EPYC, Intel Xeon).", "rev-vdW-DF2 single point on a slab in VASP, with Bader's charges by critic2, 4 runs (54 atoms): 1,486 to 2,439 s each on 16 vCPUs (AMD EPYC, Intel Xeon).", "RPBE, BEEF-vdW and r²SCAN+rVV10 single points on a slab in VASP, 4 runs (54 atoms): 6,927 to 12,584 s each on 16 vCPUs (AMD EPYC)."]}